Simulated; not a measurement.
{"material": "amorphous SiO₂/largely crystalline HfO₂ with an oxide layer of 75% Th and 25% Mo", "family": "dipole layers between amorphous silica and largely crystalline hafnia", "design": {"dopant": "Mo", "codopant": "Th", "share": 75}, "added_cations_1e14_per_cm2": {"Mo": 1.81, "Th": 5.44}, "method": "Learned potentials made this structure. NEP89 quenched the two films, and PET-MAD relaxed them, and then, with every mass set to 25 u, melted the middle of the stack at 5000 K, held it at 3200 K for 4.5 ps, cooled it to 1400 K in 9 ps and then to 100 K, and relaxed it. r²SCAN at 500 eV (PAW, Γ point, dipole correction) then relaxed it for up to 12 steps, towards 0.12 eV/Å. Atoms tagged 0 stayed where the potentials put them, and those tagged 2 moved as one body. The undoped stacks' and crystalline oxides' values were calculated beforehand in the DFT code, with the same PAW files. A threshold shift is the vacuum step of a blank, which is the same stack with a layer of HfO₂, less this stack's.", "check_against_measurements": "This method missed its check: for six elements, differences between mean shifts were 0.32 V off, where 0.25 was allowed and predicting no change gives 0.44. That supports a large change's direction, and not its size. The other quantities are unchecked. No measured shift was compared for Mo. No measured shift was compared for Th.", "limits": "There is no silicon channel, gate metal or fixed charge, and the layer was put at the interface by hand. The potentials have no explicit long-range electrostatics. PET-MAD's energies favour large dipoles more than r²SCAN's do, so it probably exaggerates differences between layers. The slab's free faces can set its gap. The melt's height is fixed by an assumed volume for each oxide, which the added thickness mostly repeats.", "note": "This is one small glass. Its step scatters from glass to glass by 0.6 to 1.2 V, depending on the layer, so only the mean of many is a prediction. A state's shares are as the DFT code divides it among the atoms, and another division would give other shares.", "zero_of_the_shifts": "The blank only adds HfO₂ to HfO₂, which should shift nothing, yet its vacuum step lies 0.26 ± 0.05 V from that of the stack with no layer, for an unknown cause. So the zero of these shifts is unsure by about that much, and those from the blank were mostly more negative than the measured ones.", "threshold_shift_of_all_cells_V": {"mean": -0.302, "standard_error": 0.068, "cells": 125, "mean_from_the_stack_with_no_layer": -0.033}, "r2SCAN": {"vacuum_step_hafnia_less_silica_eV": -1.576, "slab_gap_eV": 2.462, "highest_filled_state_shares": {"O": 0.95, "Si": 0.0, "Hf": 0.04, "Mo": 0.0, "Th": 0.01}, "lowest_empty_state_shares": {"O": 0.37, "Si": 0.02, "Hf": 0.0, "Mo": 0.58, "Th": 0.03}, "threshold_shift_V": -0.201, "largest_force_left_eV_per_angstrom": 0.192, "dopants": {"Mo": {"effective_coordination_number": 4.06, "oxygen_bond_angstrom": 1.788, "share_of_its_oxygens_on_Si": 0.44, "share_of_its_oxygens_on_Hf": 0.0}, "Th": {"effective_coordination_number": 5.5, "oxygen_bond_angstrom": 2.338, "share_of_its_oxygens_on_Si": 0.24, "share_of_its_oxygens_on_Hf": 0.6}}, "Si_O_Si_bridges": 43, "oxygens_on_one_Si": 10, "O_O_bonds": 0}, "structure_from_the_learned_potentials": {"cell_angstrom": [10.5, 10.5, 31.0], "elements": "O O Si O Si Si Si O O O O Si O O O O O O O Si O Si O Si O Si Si O O Si O Si O O O O O Si O O Si O Si Si O O Si O O O O Si Si O O O Si O Si O O O O O O O O Si O Si Si O O O O O Hf O O Hf Hf Hf O O Hf O O O O O Hf O O Hf Hf Hf Hf O O O O O Hf O Hf O O O Hf O O O O O O O Hf Hf Hf Hf Hf O Hf Hf O O O O O O Hf O O Hf O O O Hf O O Hf O O O O Mo O O O O O O O Th O O O Th Th Th Th O O O O Mo O O O Th", "tags": "10101110010010010110101010010010010000111011101000000100111001110110001011212111111121122221121212111121122121122222111111212111111121111221111111111111111111111111111111", "positions_angstrom": [[3.567, 1.329, 10.344], [4.858, 1.587, 7.946], [5.126, 7.084, 9.732], [4.294, 5.002, 7.024], [0.429, 3.08, 11.886], [2.944, 1.417, 11.847], [4.983, 7.421, 12.718], [9.667, 4.363, 6.428], [8.791, 8.791, 8.572], [1.343, 1.741, 11.675], [9.619, 6.216, 8.092], [8.195, 3.984, 7.049], [3.54, 2.73, 12.659], [8.882, 0.385, 5.477], [7.023, 5.058, 6.693], [10.189, 3.575, 10.535], [2.601, 3.229, 6.212], [5.244, 7.942, 20.068], [7.744, 2.687, 10.943], [2.325, 1.642, 6.313], [4.688, 6.675, 11.249], [7.65, 1.052, 6.323], [0.603, 7.96, 14.836], [9.894, 7.629, 8.828], [3.752, 8.046, 13.615], [5.708, 5.776, 7.281], [1.197, 8.036, 6.552], [7.794, 0.463, 15.034], [0.794, 8.129, 8.15], [0.125, 5.529, 6.998], [6.019, 8.425, 9.766], [8.999, 10.402, 8.577], [2.305, 1.253, 7.916], [5.811, 1.704, 15.994], [0.942, 1.291, 5.57], [7.701, 0.554, 7.875], [5.988, 5.991, 8.868], [3.509, 1.893, 8.823], [6.838, 0.108, 10.82], [7.945, 8.076, 11.418], [6.225, 0.874, 14.65], [0.524, 9.231, 5.7], [6.686, 9.036, 11.086], [3.662, 9.669, 14.014], [1.395, 4.233, 12.465], [8.339, 3.732, 8.646], [2.501, 3.721, 13.549], [3.242, 3.494, 8.832], [4.696, 9.592, 7.389], [5.389, 7.23, 6.619], [7.774, 2.646, 6.27], [4.857, 0.524, 6.688], [4.173, 8.086, 7.297], [8.241, 5.342, 10.895], [3.883, 7.493, 8.79], [3.593, 0.827, 5.704], [8.619, 3.88, 10.223], [9.157, 4.48, 18.384], [8.897, 6.776, 11.403], [1.544, 5.079, 7.658], [6.196, 0.616, 5.789], [9.814, 2.865, 13.048], [5.12, 10.163, 14.627], [10.078, 7.234, 10.389], [0.556, 6.672, 5.931], [9.206, 0.596, 10.024], [5.795, 6.37, 13.594], [10.387, 0.167, 6.057], [2.803, 8.039, 6.436], [2.924, 4.26, 7.428], [8.09, 1.087, 11.117], [10.269, 0.291, 7.667], [2.642, 2.618, 22.755], [8.538, 1.032, 22.704], [6.13, 4.535, 23.699], [4.28, 9.572, 18.342], [1.855, 6.281, 24.676], [5.058, 6.266, 22.29], [6.152, 1.848, 13.394], [1.471, 2.979, 20.898], [8.544, 4.509, 20.354], [4.666, 0.937, 17.44], [2.428, 7.606, 17.13], [8.433, 8.062, 22.724], [9.54, 1.033, 24.454], [7.447, 6.382, 20.977], [9.796, 9.764, 20.005], [6.128, 1.035, 23.706], [8.326, 2.782, 24.801], [3.185, 8.033, 24.638], [7.018, 6.287, 23.081], [9.382, 2.504, 15.733], [0.992, 4.611, 21.806], [1.855, 9.779, 24.68], [4.104, 7.985, 22.787], [7.019, 2.784, 23.082], [3.385, 7.83, 19.018], [8.324, 6.277, 24.796], [0.74, 1.062, 21.156], [5.098, 2.797, 22.353], [7.543, 4.077, 14.634], [7.808, 8.119, 18.93], [9.542, 4.533, 24.441], [4.51, 1.079, 20.552], [5.235, 3.047, 20.156], [3.181, 1.031, 24.627], [0.104, 2.775, 23.738], [6.444, 0.24, 18.37], [7.018, 9.785, 23.084], [8.477, 4.557, 22.644], [2.667, 6.297, 22.848], [8.324, 9.779, 24.807], [0.103, 6.28, 23.74], [0.102, 9.779, 23.749], [6.128, 8.035, 23.708], [0.815, 4.528, 25.514], [4.112, 4.551, 22.813], [4.134, 1.015, 22.833], [1.287, 6.428, 21.26], [9.097, 1.175, 20.617], [6.411, 6.556, 18.98], [7.109, 6.055, 17.205], [9.54, 8.033, 24.45], [8.857, 8.049, 20.704], [3.183, 4.535, 24.626], [2.853, 8.088, 21.061], [2.577, 9.951, 22.747], [5.07, 9.733, 22.206], [4.572, 6.406, 18.102], [3.673, 4.121, 20.8], [1.6, 9.529, 16.933], [9.876, 6.257, 20.2], [0.815, 1.033, 25.523], [5.62, 9.915, 19.989], [2.672, 0.94, 17.166], [6.598, 4.52, 19.406], [1.885, 4.908, 16.7], [1.854, 2.78, 24.674], [0.814, 8.027, 25.521], [7.419, 9.866, 21.048], [1.317, 9.67, 20.908], [1.841, 9.37, 19.034], [0.28, 8.134, 21.631], [7.279, 2.661, 20.997], [8.603, 0.717, 12.579], [9.3, 1.483, 14.219], [9.867, 3.043, 20.657], [4.808, 2.677, 18.29], [9.386, 6.58, 12.928], [1.958, 6.31, 19.419], [3.248, 0.078, 12.706], [5.214, 4.425, 15.792], [1.926, 2.903, 14.787], [5.768, 4.091, 13.541], [9.64, 5.789, 15.779], [8.749, 1.342, 18.707], [5.719, 8.822, 12.344], [3.681, 5.998, 15.985], [7.321, 3.973, 16.796], [8.635, 9.939, 17.562], [1.112, 2.556, 16.891], [1.577, 3.072, 18.949], [2.626, 9.721, 15.21], [10.328, 8.298, 17.441], [0.149, 0.513, 14.352], [9.574, 7.201, 14.698], [8.397, 8.316, 15.306], [3.45, 4.967, 13.896], [0.104, 0.356, 16.963], [0.296, 6.135, 17.847]]}, "structure_after_r2SCAN": {"cell_angstrom": [10.5, 10.5, 31.0], "elements": "O O Si O Si Si Si O O O O Si O O O O O O O Si O Si O Si O Si Si O O Si O Si O O O O O Si O O Si O Si Si O O Si O O O O Si Si O O O Si O Si O O O O O O O O Si O Si Si O O O O O Hf O O Hf Hf Hf O O Hf O O O O O Hf O O Hf Hf Hf Hf O O O O O Hf O Hf O O O Hf O O O O O O O Hf Hf Hf Hf Hf O Hf Hf O O O O O O Hf O O Hf O O O Hf O O Hf O O O O Mo O O O O O O O Th O O O Th Th Th Th O O O O Mo O O O Th", "tags": "10101110010010010110101010010010010000111011101000000100111001110110001011212111111121122221121212111121122121122222111111212111111121111221111111111111111111111111111111", "positions_angstrom": [[3.593, 1.374, 10.35], [4.858, 1.587, 7.946], [5.125, 7.076, 9.736], [4.294, 5.002, 7.024], [0.47, 3.093, 11.927], [2.948, 1.407, 11.843], [4.96, 7.383, 12.712], [9.667, 4.363, 6.428], [8.791, 8.791, 8.572], [1.354, 1.742, 11.673], [9.619, 6.216, 8.092], [8.195, 3.984, 7.049], [3.513, 2.646, 12.782], [8.882, 0.385, 5.477], [7.023, 5.058, 6.693], [10.188, 3.567, 10.592], [2.601, 3.229, 6.212], [5.664, 8.347, 19.999], [7.755, 2.642, 10.922], [2.325, 1.642, 6.313], [4.641, 6.673, 11.241], [7.65, 1.052, 6.323], [1.137, 7.212, 14.861], [9.894, 7.629, 8.828], [3.735, 8.043, 13.614], [5.708, 5.776, 7.281], [1.197, 8.036, 6.552], [7.697, 0.486, 15.019], [0.794, 8.129, 8.15], [0.125, 5.529, 6.998], [6.079, 8.367, 9.801], [8.999, 10.402, 8.577], [2.305, 1.253, 7.916], [5.616, 1.92, 15.604], [0.942, 1.291, 5.57], [7.701, 0.554, 7.875], [5.988, 5.991, 8.868], [3.509, 1.893, 8.823], [6.92, 0.013, 10.87], [7.987, 7.965, 11.521], [6.174, 0.854, 14.482], [0.524, 9.231, 5.7], [6.752, 8.948, 11.134], [3.647, 9.687, 13.939], [1.477, 4.239, 12.474], [8.339, 3.732, 8.646], [2.5, 3.697, 13.629], [3.242, 3.494, 8.832], [4.696, 9.592, 7.389], [5.389, 7.23, 6.619], [7.774, 2.646, 6.27], [4.857, 0.524, 6.688], [4.173, 8.086, 7.297], [8.226, 5.319, 10.82], [3.883, 7.493, 8.79], [3.593, 0.827, 5.704], [8.622, 3.839, 10.224], [9.745, 4.726, 18.308], [8.954, 6.689, 11.362], [1.544, 5.079, 7.658], [6.196, 0.616, 5.789], [9.931, 2.882, 13.16], [5.123, 10.11, 14.55], [10.107, 7.233, 10.37], [0.556, 6.672, 5.931], [9.226, 0.585, 10.023], [5.697, 6.327, 13.638], [10.387, 0.167, 6.057], [2.803, 8.039, 6.436], [2.924, 4.26, 7.428], [8.122, 1.053, 11.148], [10.269, 0.291, 7.667], [3.114, 3.018, 22.677], [8.989, 1.44, 22.647], [6.602, 4.934, 23.622], [4.628, 9.993, 18.299], [2.328, 6.68, 24.599], [5.537, 6.676, 22.23], [6.192, 1.72, 13.15], [1.869, 3.303, 20.921], [9.06, 4.9, 20.261], [4.971, 1.372, 17.402], [2.82, 7.993, 17.076], [8.895, 8.486, 22.648], [10.013, 1.432, 24.376], [7.903, 6.8, 20.912], [10.265, 10.143, 20.001], [6.601, 1.433, 23.629], [8.799, 3.181, 24.723], [3.657, 8.432, 24.56], [7.49, 6.686, 23.004], [9.342, 2.409, 15.904], [1.409, 5.01, 21.718], [2.328, 10.177, 24.602], [4.571, 8.384, 22.705], [7.491, 3.183, 23.004], [3.81, 8.202, 18.947], [8.797, 6.676, 24.719], [1.159, 1.404, 21.197], [5.564, 3.183, 22.297], [7.697, 3.942, 14.562], [8.175, 8.613, 18.888], [10.014, 4.932, 24.364], [5.068, 1.483, 20.415], [5.755, 3.461, 20.081], [3.653, 1.43, 24.55], [0.576, 3.174, 23.66], [6.826, 0.542, 18.103], [7.491, 10.184, 23.007], [8.958, 4.963, 22.56], [3.128, 6.68, 22.771], [8.796, 10.178, 24.729], [0.575, 6.679, 23.663], [0.575, 10.178, 23.672], [6.6, 8.434, 23.63], [1.288, 4.927, 25.436], [4.6, 4.96, 22.736], [4.626, 1.408, 22.762], [1.759, 6.803, 21.155], [9.535, 1.512, 20.585], [6.844, 6.97, 18.899], [7.635, 6.482, 17.186], [10.013, 8.432, 24.372], [9.301, 8.442, 20.63], [3.655, 4.934, 24.548], [3.299, 8.437, 21.002], [3.053, 10.327, 22.682], [5.537, 10.133, 22.12], [5.026, 6.837, 17.98], [4.24, 4.586, 20.729], [1.968, 9.954, 16.978], [10.303, 6.67, 20.04], [1.287, 1.432, 25.446], [6.118, 10.285, 19.832], [3.014, 1.343, 17.077], [7.126, 4.941, 19.322], [2.175, 5.199, 16.753], [2.326, 3.179, 24.597], [1.286, 8.426, 25.444], [7.878, 10.323, 20.973], [1.745, 10.02, 20.907], [2.244, 9.707, 19.045], [0.713, 8.462, 21.598], [7.729, 3.089, 20.944], [8.704, 0.753, 12.598], [9.265, 1.538, 14.282], [10.306, 3.382, 20.618], [5.525, 3.08, 18.172], [9.64, 6.307, 12.772], [2.356, 6.702, 19.295], [3.271, 0.009, 12.578], [5.564, 4.75, 15.887], [1.79, 2.973, 14.848], [5.777, 3.932, 13.742], [9.73, 5.571, 15.75], [9.045, 1.726, 18.722], [5.751, 8.751, 12.368], [3.971, 6.287, 15.899], [7.753, 4.358, 16.757], [8.987, 10.407, 17.418], [1.261, 2.938, 17.046], [2.164, 3.273, 19.021], [2.565, 9.891, 15.072], [10.71, 8.762, 17.27], [-0.033, 0.411, 14.558], [9.987, 6.849, 14.523], [9.059, 8.211, 14.955], [3.52, 4.846, 14.074], [0.511, 0.805, 17.182], [0.681, 6.606, 17.696]]}, "run_times": ["melt and quench of 2 cells with the learned potential PET-MAD, 64 runs (170 atoms): 2,316 to 6,025 s each on 4 vCPUs (AMD EPYC, Intel Xeon).", "r²SCAN relaxation, 127 runs (170 atoms): 137 to 1,621 s each on 16 vCPUs (AMD EPYC, Intel Xeon).", "HSE06 single point, 4 runs (170 atoms): 528 to 2,302 s each on 16 vCPUs (AMD EPYC, Intel Xeon)."]}